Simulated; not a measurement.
{"formula": "MgSnSi2O6", "space_group": "C2/c", "property": "relaxed structure and formation energy", "method": {"name": "r²SCAN", "program": "dft", "known_error": "On oxides and halides in our tests, it missed measured formation enthalpies by 0.07 eV per atom and volumes by 1% on average. Its competing phases and elements may have used any of our builds. Put on one zero, their energies agreed within 0.13 meV per atom in nine of ten, but about one magnetic run in fifty ended in another state."}, "notes": ["A learned potential took the relaxation's first steps, and DFT finished it. No distortion of lower symmetry was looked for, except any that an order of spins or orbitals brings, so the crystal may be unstable against one.", "The values with spin–orbit coupling rest on a further run, with no atom moved. All the others leave it out.", "The hull is built from a list of measured and predicted phases of these elements, in the same method. Most of those were relaxed by a learned potential and then loosely by DFT, which in a few left the potential's cell as it was.", "A label such as O1 counts that element's sites, in the structure's order.", "The formation energy is relative to hcp Mg, grey Sn, diamond Si and O₂ molecules.", "The relaxed crystal is itself among the listed phases, one from the Materials Project.", "The gap in r²SCAN is typically 20 to 30% too narrow, by our tests."], "values": {"formation_energy_eV_per_atom": -2.628, "energy_above_hull_meV_per_atom": 93, "cohesive_energy_eV_per_atom": 5.76, "band_gap_eV": 3.61, "gap_is_direct": false, "least_direct_gap_eV": 3.67, "density_g_per_cm3": 3.71, "volume_Å3_per_atom": 13.2, "magnetic_order": "none", "formation_energy_with_spin_orbit_eV_per_atom": -2.626, "band_gap_with_spin_orbit_eV": 3.6, "least_direct_gap_with_spin_orbit_eV": 3.65, "dimensions_of_bonding": 3, "is_polar": false, "nearest_neighbours_Å": {"Si–O": 1.6, "Mg–O": 1.95, "Sn–O": 2.13}, "neighbours": {"Mg": "4 O (2 at 1.95 and 2 at 1.96 Å) [MgO₄, with angles of 89, 97, 119 and 167°]", "Sn": "4 O (2 at 2.13 and 2 at 2.32 Å) [SnO₄, all to one side, with angles of 76, 81, 88 and 160°]", "Si": "4 O at 1.60 to 1.65 Å [SiO₄ tetrahedron, angles 102 to 114°]", "O1": "1 Si at 1.62 Å, 1 Mg at 1.95 Å and 1 Sn at 2.13 Å", "O2": "1 Si at 1.60 Å, 1 Mg at 1.96 Å and 1 Sn at 2.32 Å", "O3": "2 Si at 1.64 and 1.65 Å (170° apart)"}, "shortest_distances_of_other_pairs_Å": {"Mg–Sn": 3.06, "Mg–Si": 3.09, "Si–Si": 3.28, "Sn–Si": 3.38, "Sn–Sn": 3.94}, "lowest_mixture_of_other_formulas": [{"formula": "MgSiO3", "space_group": "P2_1/c", "share_of_atoms": 0.5, "formation_energy_eV_per_atom": -3.069, "structure_is_from": "the Materials Project"}, {"formula": "SiO2", "space_group": "P3_221", "share_of_atoms": 0.3, "formation_energy_eV_per_atom": -3.021, "structure_is_from": "the Materials Project"}, {"formula": "SnO2", "space_group": "P4_2/mnm", "share_of_atoms": 0.15, "formation_energy_eV_per_atom": -1.869, "structure_is_from": "the Materials Project"}, {"formula": "Sn", "share_of_atoms": 0.05}], "energy_above_that_mixture_meV_per_atom": 93}, "structure": {"cell": {"a": 10.694, "b": 9.626, "c": 5.437, "beta": 109.36}, "sites": [["Mg", "4e", 0, 0.2065, 0.25], ["Sn", "4e", 0, 0.6481, 0.25], ["Si", "8f", 0.2296, 0.0956, 0.7195], ["O", "8f", 0.0926, 0.1837, 0.6218], ["O", "8f", 0.1403, 0.3096, 0.1704], ["O", "8f", 0.2242, 0.011, 0.4519]], "relaxed_in": "r²SCAN", "before_relaxation": {"source": "a calculated one from the Alexandria database", "space_group": "C2/c", "cell": {"a": 10.79, "b": 9.876, "c": 5.516, "beta": 109.64}, "sites": [["Mg", "4e", 0, 0.2128, 0.25], ["Sn", "4e", 0, 0.649, 0.25], ["Si", "8f", 0.2277, 0.0933, 0.7164], ["O", "8f", 0.0922, 0.1831, 0.6182], ["O", "8f", 0.1396, 0.3165, 0.1752], ["O", "8f", 0.2214, 0.0088, 0.4509]]}}, "notes_on_the_results": {"notes": ["Through its 4 O, Mg shares edges with 2 Sn, and corners with 4 Si. Through its 4 O, Sn shares edges with 2 Mg, and corners with 4 Si. Through its 4 O, Si shares corners with 2 Mg, 2 Sn and 2 Si (Si–O–Si 170°).", "Another structure of this formula, one from the Materials Project in space group Pbca, lies 16 meV per atom below the crystal. That structure has a formation energy of −2.644 eV per atom and 11.8 Å³ per atom, and is listed with 80 atoms in its primitive cell. On its own mesh of k-points, that structure's gap is 3.6 eV in r²SCAN.", "No moments survive from a start with parallel spins.", "The band gap is indirect, from Γ to the zone-boundary point k = (1, 0, 0). The least direct gap lies at the zone-boundary point k = (1, 0, 0). Here k is in the reciprocal axes of the conventional cell."]}, "run_times": {"relaxation_and_ground_state": ["The learned potential PET-MAD, first guess at the structure, which DFT may not use (20 atoms): 17 s on 4 vCPUs (Intel Xeon).", "r²SCAN single point, 2 runs (20 atoms): 9 s (24 k-points) and 21 s (40 k-points, spin-polarised) on 4 vCPUs (Intel Xeon).", "r²SCAN single point (20 atoms, 144 k-points): 16 s on 16 vCPUs (Intel Xeon).", "r²SCAN relaxation (20 atoms, 40 k-points, 6 steps): 18 s on 16 vCPUs (Intel Xeon).", "r²SCAN single point with band energies (20 atoms, 40 k-points, bands at 90 k-points): 14 s on 16 vCPUs (Intel Xeon).", "r²SCAN single point with band energies (20 atoms, 40 k-points, bands at 21 k-points): 14 s on 4 vCPUs (Intel Xeon).", "r²SCAN+SOC single point with band energies (20 atoms, 24 k-points, bands at 12 k-points): 15 s on 16 vCPUs (Intel Xeon).", "Together these used 21 vCPU-minutes."]}}